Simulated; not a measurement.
{"property": "core-level binding energies and their shifts (XPS)", "surface": "bare β-Ga₂O₃(010)", "species": "H2 (hydrogen), after a reaction on the surface. It is split into H (bonded to the surface's Ga) and H (bonded to the surface's O). Within the adsorbate 1 H–H bond opened. Within the slab 1 Ga–O bond formed.", "series": ["Core levels of the products of the adsorption of light diatomic gases on bare β-Ga₂O₃(010), changing the molecule", "Core levels of the products of the adsorption of H2 on bare oxides, changing the oxide", "Core levels of the products of the adsorption of H2 on β-Ga₂O₃(010), changing how the surface is ended"], "slab": "The slab was cut from the bulk crystal, with 6 planes, of which the lowest 2 are held. Its back is bare and relaxed. Here its cell has 48 Ga, 72 O and 2 H in all, on 1.37 nm², which makes 0.73 of the added species per nm². The clean face is metastable, as a rearranged form of a slab of 120 atoms lies about 1.2 eV lower in r²SCAN+rVV10.", "definition": "A binding energy is the energy that takes one electron out of that atom's core shell, with the other electrons relaxed and the nuclei held, as in the main line of an X-ray photoelectron spectrum (XPS). It counts from the clean face's vacuum level, with the substrate's own lines held where they are on the clean face, as spectra are aligned in practice. A measured spectrum counts from the sample's Fermi level, and so lies several eV lower, so it's the distances between the lines here, the substrate's included, that compare with one. A shift is this line less the other, so that a positive one is a higher binding energy. Its initial-state part is the change in the depth of the shell's Kohn–Sham level without a hole, and its final-state part is the rest, which is negative where the hole is better screened. Satellites, multiplets and vibrations are left out.", "method": "Plane-wave PAW DFT in VASP 6.6.1, in r²SCAN, HSE06 and PBEsol, all on that one structure, with a cutoff of 450 eV, real-space projectors, Gaussian smearing of 0.05 eV, the Γ point, and the Coulomb kernel cut off across the vacuum. The PAW files are Ga_d, O and H. Each energy is the difference of two self-consistent total energies, with and without the hole (ΔSCF). The hole is spherical and has no spin, and the rest of the core is frozen. The runs have no spin. The electron leaves the slab. Our own classical correction turns the thin slab, with a hole in every cell, into a thick solid with one hole. It treats the hole as a charge in a layered dielectric (after Komsa and Pasquarello, Phys. Rev. Lett. 110, 095505, 2013), whose permittivity is the slab's own answer to a field in r²SCAN. With a hole the bands' fillings are held, with few or no empty bands, so VASP's warnings of too few bands and of their order are expected. The energy is minimised until a step gains under 3 meV, or for at most 16 steps (twice, if those still gain over 30), in PBEsol from the ground state's orbitals, and then in each other functional from the last one's. That aims at the state which grows out of the ground state, though where the hole pulls an empty level down, electrons can drift into it. Charges are Bader's, from critic2, and count the hole's own. They're only a rough guide to a shift, since a hole makes its atom's basin swell, and the border between two atoms of one element moves easily. So a species' gain of Bader electrons overstates what the hole draws from the slab, most of all where its atom is bonded to the surface. A bond here is a distance within about 0.4 Å of the sum of two covalent radii.", "scale": "The calculation gives only differences, so each functional is made to match one measured line of each element, which no shift depends on: Ga 2p3/2 at 1116.4 eV from the Fermi level in gallium (as given by the X-Ray Data Booklet), with HSE06 made to match r²SCAN on GaMe3 gas instead; O 1s at 539.9 eV in H2O gas (as given by Ozaki et al., 2016). ", "known_errors": "Our lab check was on OH, water and small molecules on oxides, half of them on TiO₂. r²SCAN missed 14 measured shifts between two lines of one element in one sample by 0.30 eV on average, or 11% of their mean size (HSE06 by 0.31 eV and PBEsol by 0.29 eV), and by 1.1 at most, and had the right sign in 14 of the 14 of 0.2 eV or more. It missed 4 distances between lines of unlike elements by 0.34 eV on average, or 0.16% (HSE06 by 0.26 eV and PBEsol by 0.53 eV), and by 0.5 at most. That met our own marks. It had no case like this one, with such a species on this sort of substrate, so these values' errors may be larger. The scale of Ga is set in a metallic crystal, and carries over to other materials less well. On such scales r²SCAN's binding energies of gases were off from measurements by -0.1 to +0.1 eV for Sn, -1.2 to -0.3 eV for Ti, -1.1 to -0.3 eV for Cr, +0.3 to +0.4 eV for Fe and +0.2 to +0.9 eV for Co (at most 0.3%), and no other element was tested. A distance between such a line and another element's has that error too, and shifts between like compounds should be surer. On the molecules by which we chose the PAW files, r²SCAN's shifts differed on average from those of all-electron PySCF, whose whole core relaxes, by 0.04 eV for Ga (2%; 4 molecules; 0.29 eV in the final-state part alone) and 0.03 eV for O (2%; 8 molecules; 0.05 eV in the final-state part alone). In tests on a few insulators and semiconductors, a line moved by 0.03 eV on average and 0.16 at most with the holes twice as far apart, at the same coverage (21 holes, in PBEsol); by 0.03 eV on average and 0.10 at most with a thicker slab (9 holes, in PBEsol); by 0.01 eV on average and 0.08 at most with a finer k-mesh (15 holes, in PBEsol); by 0.03 eV on average and 0.13 at most with a cutoff of 600 eV and exact projectors (9 holes, in r²SCAN). Between our thin slabs of one compound, the distance of the substrate's own lines from each other varies by up to about 0.4 eV (0.7 in SrTiO₃). No shift of a surface species from a free molecule was checked against measurements, and such a one also has the error of the face's vacuum level. The lines are for this coverage, and include the field of the species in the other cells. In three PBEsol tests outside metals, a quarter of the coverage moved a line by 0.14 to 0.37 eV, or 14 to 27% of the species' change to the vacuum level. A line also depends on its structure: bonds 0.02 Å shorter moved one molecule's Hf 4f by 0.22 eV.", "substrate": {"about": "Its own lines are of a hole on one atom near the clean slab's middle, which is only 4 Å under its outermost atoms, moved by their initial-state shifts to the mean of that element's atoms there.", "binding_energy_eV": {"Ga 2p3/2": {"r²SCAN": 1123.11, "HSE06": 1123.21, "PBEsol": 1122.89}, "O 1s": {"r²SCAN": 536.34, "HSE06": 536.29, "PBEsol": 536.42}}, "standard_deviation_of_those_atoms'_levels_in_r²SCAN_eV": {"Ga": 0.11, "O": 0.21}, "electronic_permittivity_in_the_slab's_middle_in_r²SCAN": 4.0, "change_of_the_vacuum_level_from_the_clean_face's_in_r²SCAN_eV": -0.04}, "lines": [{"line": "Ga 2p3/2", "atom": "Ga1", "which_is": "surface Ga bonded to H and 3 O", "atoms_like_it_with_itself": 1, "bond_lengths_ang": {"H": [1.56], "O": [1.79, 1.88, 1.94]}, "height_over_the_clean_face's_outermost_heavy_atom_ang": 0.1, "binding_energy_eV": {"r²SCAN": 1122.35, "HSE06": 1122.36, "PBEsol": 1122.25}, "shifts": [{"from": "the substrate's own line", "eV": {"r²SCAN": -0.76, "HSE06": -0.85, "PBEsol": -0.65}, "initial-state_part_in_r²SCAN_eV": -0.64, "final-state_part_in_r²SCAN_eV": -0.12}], "in_r²SCAN": {"bader_charge_without_and_with_the_hole_e": [1.66, 2.04], "correction_for_the_hole's_images_already_included_eV": 2.15}}, {"line": "O 1s", "atom": "O2", "which_is": "surface O bonded to H and 2 Ga", "atoms_like_it_with_itself": 1, "bond_lengths_ang": {"H": [0.97], "Ga": [1.82, 2.03]}, "height_over_the_clean_face's_outermost_heavy_atom_ang": 0.0, "binding_energy_eV": {"r²SCAN": 538.33, "HSE06": 538.32, "PBEsol": 538.3}, "shifts": [{"from": "the substrate's own line", "eV": {"r²SCAN": 1.99, "HSE06": 2.02, "PBEsol": 1.87}, "initial-state_part_in_r²SCAN_eV": 1.26, "final-state_part_in_r²SCAN_eV": 0.73}], "in_r²SCAN": {"bader_charge_without_and_with_the_hole_e": [-1.29, -0.8], "correction_for_the_hole's_images_already_included_eV": 2.13}}, {"line": "O 1s", "atom": "O3", "which_is": "surface O bonded to 4 Ga", "atoms_like_it_with_itself": 1, "bond_lengths_ang": {"Ga": [1.91, 1.98, 2.12, 2.17]}, "height_over_the_clean_face's_outermost_heavy_atom_ang": -1.6, "binding_energy_eV": {"r²SCAN": 536.75, "HSE06": 536.71, "PBEsol": 536.83}, "shifts": [{"from": "the substrate's own line", "eV": {"r²SCAN": 0.41, "HSE06": 0.42, "PBEsol": 0.41}, "initial-state_part_in_r²SCAN_eV": 0.7, "final-state_part_in_r²SCAN_eV": -0.29}], "in_r²SCAN": {"bader_charge_without_and_with_the_hole_e": [-1.3, -0.81], "correction_for_the_hole's_images_already_included_eV": 2.02}}, {"line": "Ga 2p3/2", "atom": "Ga4", "which_is": "surface Ga bonded to 4 O", "atoms_like_it_with_itself": 1, "bond_lengths_ang": {"O": [1.79, 1.82, 1.84, 2.12]}, "height_over_the_clean_face's_outermost_heavy_atom_ang": -0.7, "binding_energy_eV": {"r²SCAN": 1124.05, "HSE06": 1124.17, "PBEsol": 1123.81}, "shifts": [{"from": "the substrate's own line", "eV": {"r²SCAN": 0.94, "HSE06": 0.95, "PBEsol": 0.91}, "initial-state_part_in_r²SCAN_eV": 0.94, "final-state_part_in_r²SCAN_eV": 0.0}], "in_r²SCAN": {"bader_charge_without_and_with_the_hole_e": [1.86, 2.22], "correction_for_the_hole's_images_already_included_eV": 2.07}}], "agreement_of_the_functionals": {"shifts_whose_sign_they_agree_on": 4, "shifts_whose_sign_they_disagree_on": 0, "their_mean_span": "0.10 eV, or 10% of the shifts' mean size"}, "clean_face's_top_atoms'_binding_energies_in_r²SCAN_eV": ["O bonded to 2 Ga, 0.0 Å deep: 535.48", "Ga bonded to 3 O, 0.4 Å deep: 1123.61", "O bonded to 3 Ga, 0.0 Å deep: 536.66", "Ga bonded to 4 O, 0.4 Å deep: 1123.31", "Ga bonded to 6 O, 1.5 Å deep: 1123.10", "O bonded to 4 Ga, 1.7 Å deep: 536.50", "Ga bonded to 4 O, 1.5 Å deep: 1122.93", "O bonded to 3 Ga, 1.7 Å deep: 536.18"], "structure": {"about": "In Å, with z along the outward normal. The atoms with lines are numbered, and the rest of the species and the slab's nearest atoms follow.", "cell_ang": [[11.595, 0.0, 0.0], [-2.913, 11.854, 0.0], [0.0, 0.0, 20.0]], "atoms": ["Ga1 0.00 0.00 0.00", "O2 1.31 -3.15 -0.08", "O3 3.00 -4.83 -1.62", "Ga4 3.00 -2.91 -0.72", "H 0.97 -2.53 0.60", "H -0.23 -1.02 1.16", "O 1.50 0.96 -0.14", "O 4.55 -3.45 0.00", "O 3.00 -1.29 -1.60", "O -1.45 1.18 -0.20", "Ga 1.52 -6.04 -1.53", "O -0.03 -1.08 -1.61", "Ga 4.51 -5.27 -0.41", "Ga 0.06 -2.96 -1.67", "Ga 4.34 -5.07 -3.32", "O -1.31 -3.39 -0.11", "Ga 2.96 -2.06 -3.30", "O 4.51 -3.13 -3.19", "O 0.00 -4.94 -1.75", "O 5.82 -4.95 -1.76", "O 1.37 -2.99 -3.15", "O 4.45 -6.96 -3.14", "O 4.42 -6.99 -0.09", "O 1.49 -6.95 -3.15", "O 1.53 -7.13 -0.09", "Ga 6.04 -2.95 -1.51", "Ga 2.70 0.74 -1.46", "Ga 0.04 -0.07 -3.17"]}, "run_times": ["the ground state of a slab in VASP, in PBEsol and then r²SCAN and then HSE06, with its answer to a field (122 atoms): 2,142 s on 16 vCPUs (Intel Xeon).", "a core hole of a slab in VASP, in PBEsol and then r²SCAN and then HSE06, 4 runs (122 atoms): 1,356 to 1,549 s each on 16 vCPUs (AMD EPYC, Intel Xeon)."]}